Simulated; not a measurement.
{"kind": "a ferroelectric domain wall in a random alloy", "material": "Zn₀.₅₀₀Mg₀.₅₀₀O", "phase": "wurtzite (P6₃mc), whose non-polar parent has flat hexagonal layers. That phase is assumed, and needn't be the stable one, nor switch in practice", "condition": "on its own relaxed lattice", "wall": "180° wall on (10-10), the zigzag inversion boundary IDB*", "method": "Plane-wave PAW DFT at 0 K, with no applied field and no zero-point energy, in the DFT code, whose builds are named with the runs below. The main method is r²SCAN+rVV10, on whose forces the structures were relaxed. The periodic cell has 216 sites and two walls, and is 25 Å long. It holds one random arrangement (number 1), with the guests spread evenly over the planes, and its lattice is the single domain's, relaxed in the host's shape. The wall's energy is the mean of four walls, from two cells in which the domains have changed places, so that the alloy's local preference for either domain cancels. One wall was then put at four places, 2.8 Å apart, which climbing elastic bands join, with the wall held flat, so that all the rows of atoms in one plane reverse together. A wall that moves row by row meets lower barriers. The learned potential PET-MAD proposed starts and steps. It relaxed 6 shaken copies of each single domain, 11 of each place of the wall and several starting paths for each band, and DFT tried the lowest. A copy of a single domain in which a row had reversed wasn't counted, though in a rich alloy one can be lower. The values in r²SCAN, PBEsol, LDA and HSE06 are single points on the main method's structures, stretched as each one's lattice of the pure host is, which tend to agree better than separate relaxations would. In a rich alloy the pure host's stretch leaves the other methods under stress. The DFT code's energies are on a shifted 2×2×1 k-mesh, at a cutoff of 540 eV (510 in HSE06). Its search for lower electronic states was on for each of those points, which were closed shells, without spin.", "numerical_checks": "One arrangement in a small cell is only a sample. Along one series of AlScN the wall's energy strayed from a smooth trend by up to about 20%. Barriers hold only for the cell that is named, since in AlN eight lone defects' effects on one changed by 100% of their mean size, on average, in a cell of twice the area.", "series": ["The 180° wall on (10-10), the zigzag inversion boundary IDB*, in ZnO alloyed with Mg, in arrangement 1, changing the share of its Zn that is replaced", "The 180° wall on (10-10), the zigzag inversion boundary IDB*, in ZnO with about 50% of its Zn replaced, in arrangement 1, changing the guests"], "lab_check": "No measured barrier or binding energy was found, nor any directly measured wall energy, so those are unchecked. The main method met five of six marks on walls' structure and gap, which were set beforehand. At GaN's (10-10) wall one domain's Ga layers lie 7.5 pm along c from the other's N layers, against a measured 8 ± 1 (7% less), and the wall expands by 4.7 pm, against 0 ± 4, which is the miss (1.7% of the planes' spacing; Labat et al., doi:10.1021/acsnano.5b03857). That plane is lower than (11-20), as is seen. The gap there is unchanged within 0.4%, where luminescence suggests a fall of 0.55% (arXiv:1607.04036). That met its mark only barely, so small changes of a gap shouldn't be trusted. In GaN with 31% Sc, the steps between facing columns are 2% larger for the metals, and 15% smaller for N, than those imaged in a film that its authors modelled at that share (arXiv:2312.08645).", "wall_energy_mJ_per_m2": {"r²SCAN+rVV10": 160, "r²SCAN": 148, "PBEsol": 145, "LDA": 164, "HSE06": 132}, "mean_barrier_of_the_three_steps_in_both_directions_mJ_per_m2": {"r²SCAN+rVV10": 208, "r²SCAN": 205, "PBEsol": 195, "LDA": 217, "HSE06": 204}, "agreement": "The methods agree on the sign of the wall's energy, and span 20% of the largest value. The methods agree on the sign of the mean barrier to one step of the wall, and span 10% of the largest value.", "frame": "The wall lies in the xy plane, with the domain A above it and B below, and a step moves it upwards, so that B grows. From the non-polar parent, A's cations are shifted against its anions towards +x, and B's towards −x, and at a 90° wall both towards +z as well. A row is a line of atoms along x.", "steps": [{"band": 1, "cations_in_the_rows_that_reverse": {"Mg": 6, "Zn": 6}, "barrier_upwards_and_downwards_eV": {"r²SCAN+rVV10": [1.195, 1.188], "r²SCAN": [1.183, 1.178], "PBEsol": [1.115, 1.115], "LDA": [1.203, 1.209], "HSE06": [1.175, 1.175]}}, {"band": 2, "cations_in_the_rows_that_reverse": {"Zn": 6, "Mg": 6}, "barrier_upwards_and_downwards_eV": {"r²SCAN+rVV10": [1.357, 1.412], "r²SCAN": [1.347, 1.401], "PBEsol": [1.287, 1.349], "LDA": [1.395, 1.462], "HSE06": [1.339, 1.397]}}, {"band": 3, "cations_in_the_rows_that_reverse": {"Zn": 6, "Mg": 6}, "barrier_upwards_and_downwards_eV": {"r²SCAN+rVV10": [1.338, 1.282], "r²SCAN": [1.332, 1.276], "PBEsol": [1.266, 1.209], "LDA": [1.371, 1.314], "HSE06": [1.347, 1.289]}}], "in_r²SCAN+rVV10": {"lattice_Å": {"a": 3.247, "c": 5.132}, "shift_between_the_domains_as_a_share_of_the_pure_host's": 0.94, "wall's_area_in_the_cell_Å2": 100.0, "pure_host's_wall_energy_mJ_per_m2": 185, "bonds_and_charges": {"about": "An ion's neighbours are the counter-ions within 1.27 times the mean of its three shortest bonds.", "in_a_single_domain": {"Zn": {"ions_by_number_of_neighbours": {"4": 54}, "shortest_mean_longest_bond_Å": [1.956, 1.974, 1.993], "least_and_most_Bader_charge": [1.26, 1.28]}, "O": {"least_and_most_Bader_charge": [-1.72, -1.3]}, "Mg": {"ions_by_number_of_neighbours": {"4": 54}, "shortest_mean_longest_bond_Å": [1.951, 1.963, 1.979], "least_and_most_Bader_charge": [1.73, 1.74]}}, "within_2.9_Å_of_the_walls": {"Zn": {"ions_by_number_of_neighbours": {"4": 24}, "shortest_mean_longest_bond_Å": [1.942, 1.973, 2.047], "least_and_most_Bader_charge": [1.26, 1.28]}, "O": {"least_and_most_Bader_charge": [-1.72, -1.32]}, "Mg": {"ions_by_number_of_neighbours": {"4": 24}, "shortest_mean_longest_bond_Å": [1.941, 1.96, 2.01], "least_and_most_Bader_charge": [1.73, 1.74]}}}}, "gap_on_the_k-mesh,_which_misses_Γ,_in_a_single_domain_and_with_the_walls_eV": {"r²SCAN+rVV10": [3.06, 3.04], "HSE06": [4.26, 4.21]}, "structure_in_r²SCAN+rVV10": {"about": "The atoms within 2.9 Å of the plane where the domains were joined, in Å.", "cell": [[10.263, 0.0, 0.0], [0.0, 9.742, 0.0], [0.0, 1.625, 25.423]], "atoms": ["Mg -0.248 6.482 -1.892", "O 2.881 6.506 -1.921", "Zn -0.260 0.018 -1.878", "O 2.922 -0.004 -1.912", "Mg -0.241 3.260 -1.882", "O 2.881 3.248 -1.894", "Zn 4.869 6.529 -1.877", "O 8.051 6.491 -1.886", "Mg 4.889 -0.015 -1.912", "O 8.013 -0.004 -1.897", "Zn 4.866 3.233 -1.900", "O 8.051 3.253 -1.897", "Zn 2.324 8.125 -0.998", "O 0.277 8.115 -0.963", "Mg 2.333 1.610 -0.994", "O 0.334 1.636 -0.981", "Mg 2.376 4.889 -0.964", "O 0.371 4.877 -0.989", "Mg 7.482 8.114 -0.957", "O 5.482 8.133 -0.968", "Zn 7.461 1.631 -0.994", "O 5.418 1.610 -0.963", "Zn 7.427 4.868 -0.998", "O 5.390 4.872 -0.960", "Zn 0.386 8.097 1.001", "O 2.429 8.114 0.973", "Mg 0.366 1.612 0.977", "O 2.373 1.620 0.970", "Zn 0.387 4.887 0.974", "O 2.424 4.865 0.988", "Mg 5.487 8.120 0.993", "O 7.493 8.101 0.999", "Mg 5.531 1.623 0.990", "O 7.540 1.614 0.982", "Zn 5.476 4.842 1.017", "O 7.510 4.862 0.969", "Mg 2.958 9.755 1.891", "O -0.169 9.731 1.916", "Mg 2.951 3.232 1.896", "O -0.165 3.248 1.899", "Zn 2.973 6.480 1.922", "O -0.218 6.486 1.912", "Zn 8.106 9.713 1.910", "O 4.925 9.750 1.904", "Zn 8.116 3.254 1.892", "O 4.919 3.217 1.925", "Mg 8.077 6.479 1.894", "O 4.965 6.490 1.929"]}, "run_times": ["r²SCAN+rVV10 relaxation of the unit cell, with starts or steps proposed by the learned potential PET-MAD, and its Berry phases (4 atoms): 22 s on 8 vCPUs (AMD EPYC).", "r²SCAN+rVV10 relaxations and elastic bands of a clean wall in the DFT code, with starts or steps proposed by the learned potential PET-MAD (36 atoms): 310 s on 8 vCPUs (AMD EPYC).", "r²SCAN+rVV10 single points, with a search for lower electronic states (36 atoms): 49 s on 8 vCPUs (AMD EPYC).", "r²SCAN+rVV10 relaxations of the alloy's two single domains, in the DFT code, with starts or steps proposed by the learned potential PET-MAD (216 atoms): 199 s on 16 vCPUs (AMD EPYC).", "r²SCAN+rVV10 relaxations of the alloy with the wall at one place, in the DFT code, with starts or steps proposed by the learned potential PET-MAD, 5 runs (216 atoms): 168 to 214 s each on 16 vCPUs (AMD EPYC).", "r²SCAN+rVV10 elastic bands of one step of the wall, in the DFT code, with starts or steps proposed by the learned potential PET-MAD, 3 runs (216 atoms): 988 to 1,535 s each on 16 vCPUs (AMD EPYC, Intel Xeon).", "r²SCAN+rVV10 elastic band in the DFT code, repeated with more images, with starts or steps proposed by the learned potential PET-MAD (216 atoms): 1,295 s on 16 vCPUs (AMD EPYC).", "r²SCAN+rVV10 single points, with a search for lower electronic states (216 atoms): 461 s on 16 vCPUs (AMD EPYC).", "r²SCAN relaxation of the unit cell, with starts or steps proposed by the learned potential PET-MAD, and its Berry phases (4 atoms): 23 s on 8 vCPUs (AMD EPYC).", "r²SCAN single points, with a search for lower electronic states (216 atoms): 374 s on 16 vCPUs (AMD EPYC).", "PBEsol relaxation of the unit cell, with starts or steps proposed by the learned potential PET-MAD, and its Berry phases (4 atoms): 19 s on 8 vCPUs (AMD EPYC).", "PBEsol single points, with a search for lower electronic states (216 atoms): 289 s on 16 vCPUs (AMD EPYC).", "LDA relaxation of the unit cell, with starts or steps proposed by the learned potential PET-MAD, and its Berry phases (4 atoms): 22 s on 8 vCPUs (AMD EPYC).", "LDA single points, with a search for lower electronic states (216 atoms): 341 s on 16 vCPUs (AMD EPYC).", "HSE06 relaxation of the unit cell, with starts or steps proposed by the learned potential PET-MAD (4 atoms): 25 s on 8 vCPUs (AMD EPYC).", "HSE06 single points, with a search for lower electronic states (216 atoms): 211 s on one H200."]}